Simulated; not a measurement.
{"material": "amorphous SiO₂/largely crystalline HfO₂ with an oxide layer of 75% In and 25% Sr", "family": "dipole layers between amorphous silica and largely crystalline hafnia", "design": {"dopant": "In", "codopant": "Sr", "share": 25}, "added_cations_1e14_per_cm2": {"In": 5.44, "Sr": 1.81}, "method": "Learned potentials made this structure. NEP89 quenched the two films, and PET-MAD relaxed them, and then, with every mass set to 25 u, melted the middle of the stack at 5000 K, held it at 3200 K for 4.5 ps, cooled it to 1400 K in 9 ps and then to 100 K, and relaxed it. r²SCAN at 500 eV (PAW, Γ point, dipole correction) then relaxed it for up to 12 steps, towards 0.12 eV/Å. Atoms tagged 0 stayed where the potentials put them, and those tagged 2 moved as one body. The undoped stacks' and crystalline oxides' values were calculated beforehand in the DFT code, with the same PAW files. A threshold shift is the vacuum step of a blank, which is the same stack with a layer of HfO₂, less this stack's.", "check_against_measurements": "This method missed its check: for six elements, differences between mean shifts were 0.32 V off, where 0.25 was allowed and predicting no change gives 0.44. That supports a large change's direction, and not its size. The other quantities are unchecked. No measured shift was compared for In. Measured with Sr alone, in other stacks: the most negative of five caps of unknown dose (Kirsch et al., Applied Physics Letters, 2008), whose shifts were 0.25 to 0.6 V in size (Sivasubramani et al., VLSI Symposium 2007).", "limits": "There is no silicon channel, gate metal or fixed charge, and the layer was put at the interface by hand. The potentials have no explicit long-range electrostatics. PET-MAD's energies favour large dipoles more than r²SCAN's do, so it probably exaggerates differences between layers. The slab's free faces can set its gap. The melt's height is fixed by an assumed volume for each oxide, which the added thickness mostly repeats.", "note": "This is one small glass. Its step scatters from glass to glass by 0.6 to 1.2 V, depending on the layer, so only the mean of many is a prediction. A state's shares are as the DFT code divides it among the atoms, and another division would give other shares.", "zero_of_the_shifts": "The blank only adds HfO₂ to HfO₂, which should shift nothing, yet its vacuum step lies 0.26 ± 0.05 V from that of the stack with no layer, for an unknown cause. So the zero of these shifts is unsure by about that much, and those from the blank were mostly more negative than the measured ones.", "threshold_shift_of_all_cells_V": {"mean": -0.549, "standard_error": 0.076, "cells": 127, "mean_from_the_stack_with_no_layer": -0.278}, "r2SCAN": {"vacuum_step_hafnia_less_silica_eV": -0.885, "slab_gap_eV": 3.146, "highest_filled_state_shares": {"O": 0.96, "Si": 0.0, "Hf": 0.04, "In": 0.0, "Sr": 0.0}, "lowest_empty_state_shares": {"O": 0.57, "Si": 0.02, "Hf": 0.1, "In": 0.3, "Sr": 0.02}, "threshold_shift_V": -0.608, "largest_force_left_eV_per_angstrom": 0.354, "dopants": {"In": {"effective_coordination_number": 4.82, "oxygen_bond_angstrom": 2.127, "share_of_its_oxygens_on_Si": 0.29, "share_of_its_oxygens_on_Hf": 0.71}, "Sr": {"effective_coordination_number": 5.92, "oxygen_bond_angstrom": 2.635, "share_of_its_oxygens_on_Si": 0.42, "share_of_its_oxygens_on_Hf": 0.58}}, "Si_O_Si_bridges": 43, "oxygens_on_one_Si": 10, "O_O_bonds": 0}, "HSE06_on_that_structure": {"vacuum_step_hafnia_less_silica_eV": -0.998, "slab_gap_eV": 4.223}, "structure_from_the_learned_potentials": {"cell_angstrom": [10.5, 10.5, 29.0], "elements": "O Si Si O O Si Si O O Si O O Si O O O O O Si O O O O O O O O O Si O O Si O O O Si Si O O O Si O O O Si O O Si O O Si Si Si O Si O O O O Si O O Si Si Si O Si Si O O O O Hf Hf O Hf Hf O O O Hf Hf O O O O O O O O O O Hf O O O Hf Hf Hf O O O O O O Hf O Hf O O O O O O O O O Hf Hf Hf O O O Hf O O O Hf O O Hf Hf Hf O O Hf O O Hf O O Hf O Hf In O In O O Sr In O O O Sr In O O O O O In In", "tags": "1000101111101001001100001010101011101111000010000101110001101010001001101211121122121222121222211212211122211212112222212111111212112122221111221111111111111111111", "positions_angstrom": [[10.343, 0.035, 10.185], [2.773, 7.508, 6.213], [5.548, 6.995, 7.017], [3.584, 1.217, 7.958], [2.571, 1.889, 10.242], [3.217, 6.475, 8.723], [9.92, 5.389, 10.772], [2.739, 3.368, 12.465], [4.357, 10.432, 10.201], [4.53, 10.266, 11.832], [7.709, 2.654, 9.243], [2.497, 7.604, 7.812], [2.407, 1.926, 11.856], [8.548, 8.969, 6.055], [0.393, 4.509, 6.791], [10.0, 7.865, 14.553], [6.854, 7.806, 7.529], [10.115, 5.268, 9.154], [3.919, 1.345, 9.524], [4.24, 8.813, 12.319], [9.142, 8.653, 8.625], [6.147, 5.694, 6.255], [2.276, 0.732, 5.825], [8.913, 0.657, 7.592], [0.96, 5.612, 11.155], [10.33, 0.14, 5.448], [0.831, 1.561, 12.147], [8.212, 4.478, 7.499], [10.357, 0.298, 11.797], [4.796, 1.503, 5.675], [9.206, 4.012, 11.281], [2.027, 4.667, 6.745], [3.031, 6.821, 10.267], [8.781, 0.503, 12.281], [5.123, 2.342, 9.991], [0.05, 9.358, 9.045], [6.242, 3.389, 9.502], [4.537, 3.163, 14.38], [6.102, 0.183, 12.261], [0.305, 9.649, 12.821], [6.69, 4.342, 6.956], [7.545, 0.778, 5.331], [4.416, 7.71, 6.06], [2.776, 3.269, 6.335], [7.365, 0.891, 11.538], [5.593, 3.934, 8.098], [2.401, 5.958, 5.777], [9.656, 5.201, 7.607], [9.346, 6.672, 6.996], [7.235, 2.434, 12.017], [8.824, 0.057, 6.06], [3.599, 4.222, 13.569], [0.4, 9.253, 14.397], [0.829, 8.209, 10.032], [1.202, 10.078, 6.153], [2.55, 5.073, 8.233], [4.798, 6.534, 8.377], [9.119, 6.566, 11.57], [4.378, 5.462, 12.95], [6.364, 1.635, 6.088], [6.619, 4.491, 10.627], [6.475, 1.238, 7.671], [7.66, 4.001, 11.821], [3.366, 1.736, 6.442], [7.773, 1.135, 8.654], [0.888, 9.844, 7.743], [1.623, 7.118, 11.044], [8.456, 7.984, 7.321], [6.737, 3.186, 5.843], [1.841, 7.454, 12.592], [7.515, 0.308, 10.019], [1.851, 8.677, 5.559], [2.708, 0.822, 18.336], [4.484, 2.1, 23.243], [3.97, 4.286, 17.728], [8.14, 5.473, 19.54], [0.597, 8.274, 19.466], [2.733, 0.952, 23.667], [10.006, 8.111, 17.667], [7.977, 10.033, 17.548], [2.73, 10.018, 22.139], [6.236, 10.016, 22.138], [1.94, 6.816, 16.568], [4.483, 3.353, 21.661], [4.47, 7.04, 18.15], [6.236, 8.644, 23.608], [9.734, 8.642, 23.619], [7.994, 8.605, 21.656], [4.309, 9.818, 17.793], [2.731, 6.204, 23.668], [6.147, 9.692, 19.805], [4.484, 0.629, 21.852], [9.731, 4.763, 22.144], [7.983, 5.881, 21.848], [6.234, 0.951, 23.666], [2.887, 9.948, 20.032], [6.384, 0.62, 18.193], [4.483, 7.351, 23.24], [8.444, 6.655, 13.48], [0.975, 8.605, 21.656], [7.986, 3.355, 21.659], [9.822, 9.844, 19.884], [8.745, 4.913, 17.646], [7.567, 2.124, 18.598], [0.982, 0.632, 21.85], [2.73, 4.764, 22.146], [4.482, 5.878, 21.853], [2.689, 5.818, 18.134], [6.225, 4.638, 19.959], [6.235, 3.393, 23.614], [2.746, 4.716, 20.006], [7.985, 0.632, 21.848], [6.238, 1.589, 16.322], [4.717, 7.543, 15.455], [0.982, 3.354, 21.664], [2.729, 8.644, 23.608], [6.233, 6.203, 23.666], [7.985, 2.099, 23.241], [6.233, 4.765, 22.143], [4.422, 3.52, 19.59], [4.484, 8.603, 21.656], [2.67, 2.261, 19.737], [2.941, 1.791, 16.566], [7.781, 3.221, 16.97], [0.612, 1.702, 18.236], [9.75, 4.353, 20.064], [2.413, 7.392, 19.464], [7.985, 7.351, 23.239], [9.545, 7.004, 19.915], [9.729, 3.391, 23.617], [0.928, 3.332, 19.463], [4.625, 2.873, 16.286], [0.98, 7.352, 23.24], [10.287, 5.41, 15.038], [9.73, 6.199, 23.668], [9.733, 10.013, 22.141], [9.733, 0.948, 23.669], [0.981, 5.88, 21.852], [4.254, 8.583, 19.502], [1.108, 4.544, 17.9], [4.79, 1.855, 18.542], [9.54, 6.501, 16.506], [2.733, 3.394, 23.619], [0.982, 2.098, 23.246], [10.082, 10.448, 17.449], [1.552, 9.658, 17.841], [8.098, 8.673, 19.359], [2.5, 4.699, 14.688], [6.185, 4.354, 16.49], [0.826, 3.128, 15.754], [1.525, 6.513, 14.378], [7.015, 7.863, 13.263], [1.91, 8.887, 14.817], [8.972, 2.353, 15.772], [7.865, 0.437, 14.73], [3.132, 8.589, 16.426], [10.214, 10.408, 15.322], [3.462, 0.84, 12.476], [7.226, 6.988, 18.507], [7.82, 6.703, 15.638], [7.556, 4.876, 13.16], [6.013, 6.48, 16.746], [5.036, 7.324, 13.372]]}, "structure_after_r2SCAN": {"cell_angstrom": [10.5, 10.5, 29.0], "elements": "O Si Si O O Si Si O O Si O O Si O O O O O Si O O O O O O O O O Si O O Si O O O Si Si O O O Si O O O Si O O Si O O Si Si Si O Si O O O O Si O O Si Si Si O Si Si O O O O Hf Hf O Hf Hf O O O Hf Hf O O O O O O O O O O Hf O O O Hf Hf Hf O O O O O O Hf O Hf O O O O O O O O O Hf Hf Hf O O O Hf O O O Hf O O Hf Hf Hf O O Hf O O Hf O O Hf O Hf In O In O O Sr In O O O Sr In O O O O O In In", "tags": "1000101111101001001100001010101011101111000010000101110001101010001001101211121122121222121222211212211122211212112222212111111212112122221111221111111111111111111", "positions_angstrom": [[10.277, 0.044, 10.152], [2.773, 7.508, 6.213], [5.548, 6.995, 7.017], [3.584, 1.217, 7.958], [2.425, 1.668, 10.152], [3.217, 6.475, 8.723], [9.835, 5.42, 10.746], [2.578, 3.278, 12.16], [4.407, 10.422, 10.11], [4.496, 10.222, 11.728], [7.672, 2.647, 9.25], [2.497, 7.604, 7.812], [2.273, 1.764, 11.755], [8.548, 8.969, 6.055], [0.393, 4.509, 6.791], [10.054, 7.572, 14.266], [6.854, 7.806, 7.529], [10.115, 5.268, 9.154], [3.874, 1.324, 9.506], [4.276, 8.731, 12.114], [9.142, 8.653, 8.625], [6.147, 5.694, 6.255], [2.276, 0.732, 5.825], [8.913, 0.657, 7.592], [0.837, 5.708, 11.297], [10.33, 0.14, 5.448], [0.727, 1.429, 12.211], [8.212, 4.478, 7.499], [10.223, 0.191, 11.777], [4.796, 1.503, 5.675], [9.175, 4.025, 11.3], [2.027, 4.667, 6.745], [2.989, 6.768, 10.267], [8.681, 0.476, 12.271], [5.001, 2.397, 10.004], [0.05, 9.358, 9.045], [6.189, 3.369, 9.494], [4.5, 2.91, 13.917], [6.019, 0.209, 12.229], [0.135, 9.425, 12.643], [6.69, 4.342, 6.956], [7.545, 0.778, 5.331], [4.416, 7.71, 6.06], [2.776, 3.269, 6.335], [7.302, 0.9, 11.512], [5.593, 3.934, 8.098], [2.401, 5.958, 5.777], [9.656, 5.201, 7.607], [9.346, 6.672, 6.996], [7.171, 2.447, 11.927], [8.824, 0.057, 6.06], [3.55, 4.023, 13.243], [0.165, 9.114, 14.272], [0.846, 8.237, 10.043], [1.202, 10.078, 6.153], [2.55, 5.073, 8.233], [4.798, 6.534, 8.377], [8.939, 6.573, 11.421], [4.252, 5.322, 12.654], [6.364, 1.635, 6.088], [6.585, 4.516, 10.558], [6.475, 1.238, 7.671], [7.594, 4.009, 11.758], [3.366, 1.736, 6.442], [7.773, 1.135, 8.654], [0.888, 9.844, 7.743], [1.628, 7.171, 11.066], [8.456, 7.984, 7.321], [6.737, 3.186, 5.843], [2.002, 7.462, 12.61], [7.463, 0.3, 10.001], [1.851, 8.677, 5.559], [2.068, 0.797, 17.886], [3.887, 2.062, 22.797], [3.406, 4.264, 17.298], [7.561, 5.411, 19.131], [0.006, 8.312, 18.968], [2.136, 0.913, 23.221], [9.822, 7.694, 17.208], [7.351, 9.878, 17.117], [2.134, 9.979, 21.694], [5.639, 9.978, 21.692], [1.792, 6.708, 15.894], [3.886, 3.314, 21.215], [3.978, 7.105, 17.578], [5.639, 8.605, 23.162], [9.137, 8.604, 23.173], [7.398, 8.566, 21.21], [3.728, 9.819, 17.331], [2.134, 6.166, 23.222], [5.549, 9.634, 19.396], [3.887, 0.59, 21.406], [9.134, 4.724, 21.698], [7.386, 5.842, 21.402], [5.638, 0.913, 23.22], [2.384, 9.98, 19.573], [5.743, 0.513, 17.762], [3.886, 7.312, 22.794], [8.356, 6.632, 13.378], [0.378, 8.566, 21.21], [7.389, 3.316, 21.213], [9.134, 9.815, 19.449], [8.184, 4.666, 17.301], [7.023, 1.941, 18.217], [0.386, 0.593, 21.405], [2.133, 4.725, 21.7], [3.885, 5.84, 21.407], [2.256, 5.883, 17.65], [5.62, 4.588, 19.524], [5.638, 3.354, 23.168], [2.168, 4.723, 19.532], [7.388, 0.593, 21.402], [5.692, 1.482, 15.931], [4.791, 7.601, 14.975], [0.385, 3.315, 21.218], [2.132, 8.605, 23.162], [5.636, 6.164, 23.221], [7.388, 2.06, 22.796], [5.636, 4.726, 21.697], [3.843, 3.484, 19.146], [3.887, 8.565, 21.21], [2.083, 2.265, 19.249], [2.408, 1.748, 16.095], [7.254, 2.989, 16.587], [0.044, 1.956, 17.718], [9.207, 4.349, 19.649], [1.873, 7.439, 18.959], [7.388, 7.312, 22.793], [8.889, 6.994, 19.49], [9.132, 3.352, 23.172], [0.4, 3.469, 18.999], [4.097, 2.851, 15.854], [0.383, 7.313, 22.795], [10.064, 5.045, 14.566], [9.133, 6.16, 23.223], [9.137, 9.974, 21.696], [9.136, 0.909, 23.223], [0.384, 5.841, 21.407], [3.667, 8.574, 19.05], [0.447, 4.864, 17.459], [4.246, 1.854, 18.092], [9.505, 5.991, 16.294], [2.136, 3.355, 23.173], [0.385, 2.059, 22.8], [9.326, 10.791, 17.08], [0.657, 9.877, 17.691], [7.474, 8.604, 18.967], [2.499, 4.38, 14.467], [5.699, 4.24, 16.127], [0.362, 2.612, 14.955], [1.3, 6.07, 13.932], [6.989, 7.966, 13.154], [1.632, 9.39, 14.837], [8.565, 1.885, 15.677], [7.238, -0.276, 14.542], [3.079, 8.416, 15.778], [9.602, 10.078, 15.021], [3.347, 0.706, 12.373], [6.621, 6.898, 18.139], [7.732, 6.476, 15.394], [7.358, 4.892, 13.066], [5.806, 6.354, 16.311], [5.087, 7.118, 12.937]]}, "run_times": ["melt and quench of 2 cells with the learned potential PET-MAD, 64 runs (163 atoms): 2,027 to 4,912 s each on 4 vCPUs (AMD EPYC, Intel Xeon).", "r²SCAN relaxation, 127 runs (163 atoms): 136 to 1,043 s each on 16 vCPUs (AMD EPYC, Intel Xeon).", "HSE06 single point, 4 runs (163 atoms): 420 to 833 s each on 16 vCPUs (AMD EPYC, Intel Xeon)."]}